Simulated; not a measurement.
{"film": "amorphous In–Zn oxide (In:Zn = 1:3)", "defect": "an oxygen vacancy", "method": "Plane-wave PAW DFT in VASP 6.6.1, with the potentials In_d, Ga_d_GW, Zn, O and H, at 450 eV, in a periodic amorphous cell of about 72 metal atoms, made self-consistent at the one k-point (¼, ¼, ¼). Each run begins with a rough one in PBEsol, which in a charged cell gives a BRMIX warning, as it starts from neutral atoms. Every run is a single point at a structure that r²SCAN relaxed in our DFT code, in a cell that a learned potential had quenched. A defect's structure is a minimum from a search about one site. It needn't be the lowest there, nor its charge the stable one. The cell has one defect for about 100 O, and a uniform background cancels any charge. Its O are matched to the perfect film's by the least movement, which also names any vacant site, and a distance from the defect is from the nearest of that site and its H. r²SCAN and LAK are meta-GGAs, and HSE06 is a screened hybrid. A quadrupole coupling, as NMR sees it, is C_Q = eQV_zz/h, where V_zz is the largest principal value in size of the electric field gradient at the nucleus, with the atoms at rest and no spin. η is that tensor's asymmetry, from 0 to 1, and near 1 the sign of C_Q means little. Q is 2.85783 for ²H, −25.58 for ¹⁷O, 772 for ¹¹⁵In, 107 for ⁷¹Ga and 122 for ⁶⁷Zn, in mb (Pyykkö, Mol. Phys. 116, 1328, 2018), the last good to 8%. The cores are frozen, so their polarisation is left out. The atoms described are any H, any hydroxyl's O, the nearest metal to any H on metal and, where electrons are trapped, the nearby metal or pair of metals whose spheres gain most s electrons in r²SCAN. Beside an H, those must also match the metals that hold the electrons in our DFT code. If that leaves no O or no metal, the most changed one is added, which is that within 4 Å whose 1s level the defect moves most, up or down. In, Ga and Zn count as bonded to O within 2.65, 2.35 and 2.5 Å, and to H within 2.45, 2.2 and 2.25, and H to O within 1.3.", "film's_making": "The film is modelled by 7 cubic, periodic and stoichiometric cells of 153 atoms, with no surface and no hydrogen of their own. A learned potential cooled each from a melt, at 30 K/ps from 1,900 to 700 K, at no pressure. Most compositions were cooled more slowly, but those like this one then tend to crystallise. 3 more of this film's cells were dropped for beginning to crystallise. r²SCAN relaxed the cells to zero pressure, though a cube keeps a shear stress of about 1 GPa, and aged them: it put a vacancy (neutral, and +2) or a proton at each O, or a hydride beside each metal atom, relaxed, undid that and relaxed again, and kept any form that was over 0.04 eV lower with no O–O or metal–metal bond. A wider search can still find lower ones. A sputtered or ALD film isn't made so, and its structure may differ.", "known_errors": "Against PySCF's r²SCAN with all electrons in 11 small molecules, the gradients at In, Ga and Zn were on average 10 to 12% too small with the usual potentials, and 2 to 4% with semicore ones, which free the next s and p shells. With either they were about 4% too small at O, and 3% too large at H. In four cells of amorphous InGaZnO₄, semicore potentials raised In's by 10%, Ga's by 9% and Zn's by 4%. No value here is corrected for that. In five defects' cells with the usual potentials, a cutoff of 600 eV or four k-points moved an element's in r²SCAN by under 1% on average. No larger cell was tried, and no second code has repeated a film.", "lab_check": "Against seven measured couplings of Zn, Ga and O in crystalline oxides and hydroxides, r²SCAN's median miss was 20%, which misses our bar of 15%, LAK's 20% and HSE06's 18%. r²SCAN's were 20 to 26% too small at three Ga, 43% at the one Zn, and up to 17% too large at three O. With semicore potentials, which we tried afterwards, its median miss was 18%. We found none at In or H, or in a film.", "series": "Quadrupole couplings: oxygen vacancies in amorphous In–Zn oxide (In:Zn = 1:3)", "cell": {"name": "cell 6, site 104", "atoms_with_no_defect": "In18 Zn54 O81", "side_Å": 12.46, "film's_density_g/cm³": 6.03}, "charge": "0", "metals_about_the_vacant_site_in_the_perfect_film": "Zn4", "atoms_within_4_Å_of_the_defect_or_described_below,_by_their_numbers_in_this_cell,_xyz_in_Å": "the vacant site: 0.00 0.00 0.00; Zn 49: 0.28 0.92 0.64; Zn 44: -1.15 -0.72 -0.64; Zn 62: -0.67 -1.76 1.75; O 106: 2.38 0.81 0.80; O 125: -0.38 2.65 -0.45; O 101: -2.76 0.29 -0.07; O 116: 0.16 1.31 2.60; O 102: 2.13 -0.89 -1.80; O 84: 0.10 -2.94 0.37; Zn 71: 2.66 0.92 -1.11; Zn 33: 1.59 -2.43 -0.86; O 139: -1.81 -2.28 -1.62; O 80: -2.08 -0.63 2.57; Zn 55: -0.01 2.32 -2.46; In 2: -2.47 2.46 -0.38; O 105: 0.92 -1.79 2.87; Zn 18: 0.98 -0.67 -3.40; O 98: 1.95 2.07 -2.46; Zn 63: 3.42 -0.97 1.41; In 10: 1.57 0.04 3.56; O 100: -0.27 0.82 -3.84; Zn 41: -3.63 -0.73 1.35; O 128: 2.85 -2.66 0.69", "about_this_form": ["In r²SCAN this form's highest filled level lies over the conduction edge or within 0.3 eV of it, so in a larger cell the band may take its electrons.", "The film doesn't go back once this defect is undone, so its changes include a lasting rearrangement."], "nuclei": [{"nucleus": "¹⁷O of atom 100", "is": "the most changed O within 4 Å", "neighbours_(and_how_many_O_each_metal_has)": "Zn at 1.94 Å (4 O), Zn at 1.99 Å (4 O), Zn at 2.06 Å (4 O), Zn at 2.07 Å (4 O)", "from_the_defect_Å": 3.94, "in_the_perfect_film": "Zn at 1.94 Å (4 O), Zn at 1.95 Å (4 O), Zn at 1.98 Å (4 O), Zn at 2.10 Å (4 O)", "moved_from_there_Å": 0.34, "in_the_perfect_film_in_r²SCAN": {"C_Q_MHz": 2.3, "η": 0.12}, "C_Q_MHz": {"r²SCAN": 2.85, "LAK": 2.72, "HSE06": 2.98}, "η": {"r²SCAN": 0.7, "LAK": 0.72, "HSE06": 0.68}}, {"nucleus": "⁶⁷Zn of atom 44", "is": "a metal with a share of the trapped electrons", "neighbours": "O at 1.96 and 1.98 Å; nearest metal Zn at 2.53 Å", "from_the_defect_Å": 1.5, "in_the_perfect_film": "O at 1.95, 1.96, 1.97 and 2.05 Å; nearest metal Zn at 2.95 Å", "moved_from_there_Å": 0.7, "s_electrons_gained_in_r²SCAN": 0.13, "in_the_perfect_film_in_r²SCAN": {"C_Q_MHz": 18.3, "η": 0.54}, "C_Q_MHz": {"r²SCAN": 39.3, "LAK": 40.5, "HSE06": 40.9}, "η": {"r²SCAN": 0.3, "LAK": 0.31, "HSE06": 0.31}}], "other_atoms_within_4_Å": {"columns": "the atom (and its neighbours), its distance from the defect in Å, C_Q in MHz in the perfect film in r²SCAN, the same here in r²SCAN, LAK and HSE06, and η here in r²SCAN", "rows": ["Zn 49 (3 O) 1.15 55.0 -14.3 -15.2 -15.3 0.38", "Zn 62 (4 O) 2.57 14.5 23.4 23.4 23.6 0.54", "O 106 (InZn3, was In2Zn2) 2.64 2.59 -2.12 -2.12 -2.19 0.17", "O 125 (InZn3, was InZn2) 2.72 2.87 1.80 1.79 1.92 0.20", "O 101 (InZn3) 2.77 2.13 2.80 2.61 2.81 0.33", "O 116 (In3Zn) 2.92 3.03 3.23 3.07 3.36 0.24", "O 102 (Zn4) 2.93 1.09 -2.48 -2.33 -2.57 0.77", "O 84 (Zn4) 2.97 -2.61 -2.37 -2.28 -2.40 0.22", "Zn 71 (4 O) 3.03 13.2 -18.5 -18.9 -19.2 0.23", "Zn 33 (4 O) 3.03 25.9 25.0 25.5 25.3 0.71", "O 139 (InZn3) 3.33 3.08 2.20 2.13 2.27 0.22", "O 80 (InZn3) 3.36 -2.83 -3.38 -3.25 -3.53 0.46", "Zn 55 (4 O) 3.39 22.1 14.6 15.0 14.6 0.61", "In 2 (5 O) 3.51 147 -102 -101 -106 0.48", "O 105 (InZn2, was InZn3) 3.51 -3.82 -3.76 3.49 -4.03 0.99", "Zn 18 (4 O) 3.60 24.1 16.5 16.9 16.7 0.86", "O 98 (In2Zn2, was InZn2) 3.76 2.31 -0.94 -0.89 -0.93 0.46", "Zn 63 (4 O, was 5 O) 3.82 -25.3 -22.7 -23.0 -23.5 0.22", "In 10 (5 O) 3.89 119 145 143 153 0.64", "Zn 41 (4 O) 3.94 10.4 -12.6 -12.9 -13.1 0.17", "O 128 (Zn4) 3.96 -1.47 -1.64 -1.57 -1.69 0.57"]}, "run_times": ["r²SCAN ground state, with core levels and field gradients, in VASP, 2 runs (152 to 153 atoms): 536 to 662 s each on 16 vCPUs (AMD EPYC, Intel Xeon).", "LAK ground state, with core levels and field gradients, in VASP (152 atoms): 778 s on 16 vCPUs (Intel Xeon).", "HSE06 ground state, with core levels and field gradients, in VASP (152 atoms): 2,290 s on 16 vCPUs (AMD EPYC)."]}